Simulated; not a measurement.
{"formula": "Sr2(O2)F2", "space_group": "C2/m", "property": "Seebeck coefficient against doping and temperature", "of": {"carriers": "electrons"}, "method": {"name": "Boltzmann equation at a constant relaxation time, on r²SCAN's bands with spin–orbit coupling", "program": "The DFT code and BoltzTraP2 26.3.1", "known_error": "In our only tests with gaps over 1 eV in r²SCAN, on three oxides and TiCoSb, whose gaps reach 2.2 eV, it fell short of all 14 measured coefficients, typically by a third."}, "notes": ["BoltzTraP2 interpolated the bands from 641 k-points that symmetry leaves distinct, and misses further points near the edges by about 1 meV.", "Each mass is that of one parabolic band with as many electrons and the same conductivity or Seebeck coefficient.", "While one sign of carrier conducts, the coefficient depends on how the relaxation time changes with energy, and not on its length. The second set of values has scattering in proportion to the density of states, which in doped crystals missed measurements by more, nearly always falling short, and sometimes had the wrong sign.", "Doping only moves the Fermi level in the static crystal's bands, which is crude at 10²¹ per cm³. Phonon drag and polarons are left out, and whether the crystal can be so doped or so heated isn't calculated.", "The remaining notes are on the crystal's structure and ground state.", "The gap in r²SCAN is typically 20 to 30% too narrow, by our tests."], "caution": "Some of these results are doubtful; see the notes after them.", "structure": {"cell": {"a": 6.43, "b": 4.43, "c": 6.546, "beta": 93.71}, "sites": [["Sr", "4i", 0.1983, 0, 0.7594], ["O", "4g", 0, 0.3318, 0], ["F", "4i", 0.1845, 0, 0.3753]], "relaxed_in": "r²SCAN", "starting_structure": "a calculated one from the Open Quantum Materials Database"}, "values": {"net_doping_per_cm3": [1e+18, 1e+19, 1e+20, 1e+21], "seebeck_coefficient_microvolt_per_K": {"300 K": [-625, -428, -238, -94], "600 K": [-726, -528, -332, -150], "900 K": [-770, -572, -374, -181]}, "seebeck_coefficient_with_scattering_by_density_of_states_microvolt_per_K": {"300 K": [-555, -358, -173, -57], "600 K": [-670, -473, -280, -133], "900 K": [-747, -549, -354, -185]}, "seebeck_coefficient_by_axis_microvolt_per_K": {"best conducting": {"300 K": [-633, -436, -247, -102], "600 K": [-737, -539, -343, -159], "900 K": [-780, -582, -384, -189]}, "second": {"300 K": [-603, -406, -214, -54], "600 K": [-676, -477, -280, -87], "900 K": [-707, -509, -311, -111]}, "third": {"300 K": [-590, -392, -199, -31], "600 K": [-659, -460, -263, -73], "900 K": [-697, -498, -300, -107]}}, "conductivity_over_relaxation_time_1e18_per_ohm_m_s": {"300 K": [0.026, 0.26, 2.6, 24], "600 K": [0.024, 0.24, 2.4, 22], "900 K": [0.023, 0.23, 2.2, 22]}, "conductivity_over_relaxation_time_by_axis_1e18_per_ohm_m_s": {"best conducting": {"300 K": [0.059, 0.59, 5.9, 59], "600 K": [0.059, 0.59, 5.9, 59], "900 K": [0.059, 0.59, 5.9, 58]}, "second": {"300 K": [0.014, 0.14, 1.3, 9.0], "600 K": [0.0097, 0.097, 0.93, 6.7], "900 K": [0.007, 0.07, 0.68, 5.2]}, "third": {"300 K": [0.0046, 0.045, 0.42, 2.2], "600 K": [0.0028, 0.027, 0.26, 1.6], "900 K": [0.0019, 0.019, 0.18, 1.3]}}, "fermi_level_above_the_conduction_band_bottom_eV": {"300 K": [-0.12, -0.06, 0.01, 0.12], "600 K": [-0.3, -0.18, -0.06, 0.1], "900 K": [-0.5, -0.33, -0.15, 0.06]}, "conductivity_mass_in_electron_masses": {"300 K": [1.1, 1.1, 1.1, 1.2], "600 K": [1.2, 1.2, 1.2, 1.3], "900 K": [1.2, 1.2, 1.3, 1.3]}, "seebeck_mass_in_electron_masses": {"300 K": [2.8, 2.8, 2.9, 3.3], "600 K": [3.0, 3.0, 3.0, 3.1], "900 K": [2.8, 2.8, 2.8, 2.7]}, "highest_power_factor_over_relaxation_time_1e10_W_per_m_K2_s": {"300 K": 21, "600 K": 51, "900 K": 71}, "doping_at_that_power_factor_per_cm3": {"300 K": 7e+20, "600 K": 1e+21, "900 K": 1e+21}, "seebeck_coefficient_at_that_power_factor_microvolt_per_K": {"300 K": -111, "600 K": -153, "900 K": -181}, "gap_of_these_bands_eV": 3.5}, "ground_state": {"method": "r²SCAN", "program": "dft", "energy_above_hull_meV_per_atom": 22, "magnetic_order": "none"}, "notes_on_the_results": {"notes": ["The bands have a gap of 3.50 eV, against a gap of 3.50 eV without spin–orbit coupling.", "Within 0.3 eV of their bottom, the conduction bands have minima at a point near k = (0.01, 0.51, 0) (2 valleys). Here k is in the reciprocal axes of the conventional cell. Valleys with a barrier of under 15 meV between them count as one.", "The values without an axis are for grains of all orientations side by side. In so low a symmetry the axes are the conductivity's principal ones, which are found anew at each doping and temperature. It can conduct under 5% as well along the third as it does at best, so the coefficient there is of little use.", "The highest power factor is sought among the dopings of 10¹⁷ to 10²¹ per cm³ that give the coefficient the carriers' own sign, and leave the Fermi level within 0.5 eV of the gap. At 900 K it is still rising at one of those limits."]}, "run_times": {"this_property": ["r²SCAN+SOC single point with band energies, 3 runs (6 atoms, 100 k-points): from 8 s (bands at 117 k-points) to 17 s (bands at 297 k-points) on 16 vCPUs (Intel Xeon), summing to 41 s.", "BoltzTraP2, band interpolation and Boltzmann transport (6 atoms, 3 bands, 641 irreducible k-points): 9 s on 4 vCPUs (AMD EPYC).", "BoltzTraP2, band interpolation and search for valleys (6 atoms, 3 bands, 641 irreducible k-points): 7 s on 4 vCPUs (AMD EPYC).", "Together these used 12 vCPU-minutes."]}}